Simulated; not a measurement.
{"formula": "YMg2Ag2Sn2", "space_group": "R-3m", "property": "relaxed structure and formation energy", "method": {"name": "r²SCAN", "program": "dft", "known_error": "On alloys and other crystals with few anions or none in our tests, it missed measured formation enthalpies by 0.05 eV per atom and volumes by 1.5% on average. Its competing phases and elements may have used any of our builds. Put on one zero, their energies agreed within 0.13 meV per atom in nine of ten, but about one magnetic run in fifty ended in another state."}, "notes": ["A learned potential took the relaxation's first steps, and DFT finished it. No distortion of lower symmetry was looked for, except any that an order of spins or orbitals brings, so the crystal may be unstable against one.", "The values with spin–orbit coupling rest on a further run, with no atom moved. All the others leave it out.", "The hull is built from a list of measured and predicted phases of these elements, in the same method. Most of those were relaxed by a learned potential and then loosely by DFT, which in a few left the potential's cell as it was.", "In our tests the cohesive energies of 22 transition metals missed by 0.4 eV per atom on average, and a compound carries its elements' errors in proportion.", "The states at the Fermi level are averaged over about 0.1 eV.", "The formation energy is relative to hcp Y (ferromagnetic in r²SCAN, unlike the real metal; the moments lower that metal by about 40 meV per Y atom), hcp Mg, fcc Ag and grey Sn.", "Our list of phases has no other structure of this formula, so none was compared.", "r²SCAN puts grey tin, the reference for Sn, about 0.1 eV per atom too far below white tin, the metal (against the real difference in Mehl et al., arXiv:2010.07168). So a metal's formation energy can be about 0.1 eV too high for each Sn atom, as our fit to measured intermetallics also finds, with a wide scatter. That changes its energy above the hull only where elemental Sn is a competing phase."], "structure": {"cell": {"a": 4.625, "c": 24.924}, "sites": [["Y", "3a", 0, 0, 0], ["Mg", "6c", 0, 0, 0.1384], ["Ag", "6c", 0, 0, 0.4411], ["Sn", "6c", 0, 0, 0.2641]], "relaxed_in": "r²SCAN", "before_relaxation": {"source": "a calculated one from the Alexandria database", "space_group": "R-3m", "cell": {"a": 4.658, "c": 24.932}, "sites": [["Y", "3a", 0, 0, 0], ["Mg", "6c", 0, 0, 0.1383], ["Ag", "6c", 0, 0, 0.4402], ["Sn", "6c", 0, 0, 0.2657]]}}, "values": {"formation_energy_eV_per_atom": -0.36, "energy_above_hull_meV_per_atom": 44, "cohesive_energy_eV_per_atom": 3.19, "band_gap_eV": 0.0, "states_at_fermi_level_per_eV_per_atom": 0.27, "unenhanced_sommerfeld_coefficient_mJ_per_K2_per_mol_of_atoms": 0.63, "density_g_per_cm3": 6.37, "volume_Å3_per_atom": 21.98, "magnetic_order": "none", "formation_energy_with_spin_orbit_eV_per_atom": -0.361, "band_gap_with_spin_orbit_eV": 0.0, "states_at_fermi_level_with_spin_orbit_per_eV_per_atom": 0.26, "dimensions_of_bonding": 3, "is_polar": false, "nearest_neighbours_Å": {"Mg–Ag": 2.78, "Ag–Sn": 2.84, "Y–Sn": 3.18}, "neighbours": {"Y": "6 Sn at 3.18 Å and 2 Mg at 3.45 Å", "Mg": "3 Ag at 2.78 Å, 3 Mg at 3.02 Å, 4 Sn (1 at 3.13 and 3 at 3.18 Å) and 1 Y at 3.45 Å [3 more Ag at 3.44 Å]", "Ag": "3 Mg at 2.78 Å, 3 Sn at 2.84 Å and 1 Ag at 2.93 Å", "Sn": "3 Ag at 2.84 Å, 4 Mg (1 at 3.13 and 3 at 3.18 Å) and 3 Y at 3.18 Å"}, "shortest_distances_of_other_pairs_Å": {"Y–Ag": 3.79}, "lowest_mixture_of_other_formulas": [{"formula": "YAgSn", "space_group": "P6_3mc", "share_of_atoms": 0.429, "formation_energy_eV_per_atom": -0.666, "structure_is_from": "the Materials Project"}, {"formula": "Mg2Sn", "space_group": "Fm-3m", "share_of_atoms": 0.214, "formation_energy_eV_per_atom": -0.26, "structure_is_from": "the Materials Project"}, {"formula": "MgAgSn", "space_group": "F-43m", "share_of_atoms": 0.214, "formation_energy_eV_per_atom": -0.153, "structure_is_by_analogy": true}, {"formula": "MgAg", "space_group": "Pm-3m", "share_of_atoms": 0.143, "formation_energy_eV_per_atom": -0.211, "structure_is_from": "the Materials Project"}], "energy_above_that_mixture_meV_per_atom": 44}, "notes_on_the_results": {"notes": ["No lower state came from starting with parallel or opposed spins."]}, "run_times": {"relaxation_and_ground_state": ["The learned potential PET-MAD, first guess at the structure, which DFT may not use (7 atoms): 13 s on 4 vCPUs (AMD EPYC).", "r²SCAN single point, 7 runs: from 8 s (7 atoms, 256 k-points, light settings) to 20 s (14 atoms, 128 k-points, spin-polarised, light settings) on 4 vCPUs (AMD EPYC), summing to 88 s.", "r²SCAN single point, 2 runs (14 atoms, 128 k-points, spin-polarised, light settings): 13 to 14 s each on 16 vCPUs (AMD EPYC).", "r²SCAN relaxation (7 atoms, 256 k-points, 5 steps): 13 s on 4 vCPUs (AMD EPYC).", "r²SCAN relaxation (7 atoms, 578 k-points, 3 steps): 10 s on 16 vCPUs (AMD EPYC).", "r²SCAN single point with band energies (7 atoms, 338 k-points, bands at 154 k-points): 21 s on 4 vCPUs (AMD EPYC).", "r²SCAN single point with density of states (7 atoms, 196 k-points, 1,568-point k-mesh for the density of states): 13 s on 4 vCPUs (AMD EPYC).", "r²SCAN+SOC single point with density of states (7 atoms, 196 k-points, 1,568-point k-mesh for the density of states): 18 s on 16 vCPUs (AMD EPYC).", "Together these used 25 vCPU-minutes."]}}